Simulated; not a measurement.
{"formula": "Cu3PSe2S2", "space_group": "Pmn2_1", "property": "point defect", "of": {"defect": "Er on Cu's site", "site": ["Cu", "2a", 0, 0.1721, 0]}, "method": {"name": "HSE06 supercell at one k-point, with the atoms held where r²SCAN left them after a search in PBEsol, and corrected for its size, with the 4f electrons of Er held in the core, as many as Er³⁺ has", "program": "VASP 6.6.1, with our DFT code for the band gap and the permittivities, and pydefect 0.10.1 for the correction", "known_error": "This sort of defect wasn't checked systematically, but donors' levels deeper than 0.1 eV were 0.3 eV from measured ones on average, and anion vacancies' 0.5 eV; any level at which the 4f shell of Er gains or loses an electron is missing, and so is any charge that needs one."}, "notes": ["Only the nearest neighbours are listed, so longer bonds may be left out.", "The remaining notes are on the crystal's structure and ground state.", "r²SCAN puts Cu's and Ag's filled d levels too high, so such a compound's gap is typically 0.6 to 1.1 eV too narrow, and can close."], "caution": "Some of these results are doubtful; see the notes after them.", "structure": {"cell": {"a": 7.371, "b": 6.509, "c": 6.238}, "sites": [["Cu", "2a", 0, 0.1721, 0], ["Cu", "4b", 0.2476, 0.3406, 0.4621], ["P", "2a", 0, 0.8188, 0.492], ["Se", "2a", 0, 0.1435, 0.6127], ["Se", "2a", 0, 0.8241, 0.1311], ["S", "4b", 0.2348, 0.6623, 0.6016]], "relaxed_in": "r²SCAN", "starting_structure": "a calculated one from the Materials Project"}, "values": {"host_band_gap_eV": 1.57, "stable_charges": [2, 1, 0], "further_charges_may_be_stable": true, "transition_levels": [{"charges": "+2/+1", "above_valence_band_eV": 0.74, "below_conduction_band_eV": 0.83}, {"charges": "+1/0", "above_valence_band_eV": 0.77, "below_conduction_band_eV": 0.8}]}, "ground_state": {"method": "r²SCAN", "program": "our DFT code", "energy_above_hull_meV_per_atom": 19, "magnetic_order": "none"}, "notes_on_the_results": {"notes": ["Charges from +2 to 0 were calculated, in a supercell of 64 atoms whose images lie 11.6 Å apart. There, at one mean-value k-point, away from Γ, VASP relaxed ten defect structures with PBEsol, and then, with r²SCAN, the best at each charge that the defect held. A relaxation stops, often at its first step in the second functional, once it is predicted to gain under 4 meV more in the first or 8 meV in the second, and that gain is counted. One that runs out of steps may have up to 50 meV left. The size correction (after Kumagai and Oba) uses a static permittivity of 11.4 to 11.8 by axis. Of two sites it is on the one that is lowest at a charge of +2, by 0.43 eV in PBEsol. Its other charges were started only there, and on another site its levels may differ.", "VASP then ran HSE06 on three of the defect's structures and on the perfect cell, with the atoms held. Those are the states that were stable in r²SCAN or might become so, and the hybrid hasn't tested any other charge. The valence-band top is the perfect cell's highest level, moved by r²SCAN's step from its k-point to the true top, and the gap of 1.6 eV is HSE06's by our DFT code.", "As the Fermi level rises through the gap, the defect's charge goes from +2 to +1, then 0. (+2/+1) lies 0.74 eV above the valence-band top and 0.83 eV below the conduction-band bottom. (+1/0) lies 0.77 eV above the valence-band top and 0.80 eV below the conduction-band bottom. No negative state was found to be stable in the gap.", "Counting from the valence-band top, the study from r²SCAN's energies, in the same gap, has (+2/+1) at 0.64 eV; (+1/0) at 0.78 eV.", "At a charge of +2, it has 2 S at 2.60 Å and 3 Se at 2.72 to 3.02 Å, where Cu had 2 S at 2.32 Å and 2 Se at 2.42 Å, and lies 0.6 Å off the site. At a charge of +1, with one unpaired electron and 73% of the atoms' spin on one Se, one P, two S and one Er, it has 2 S at 2.62 Å, 3 Se at 2.70 to 2.99 Å and 2 Cu at 3.15 Å, where Cu had 2 S at 2.32 Å and 2 Se at 2.42 Å, and lies 0.7 Å off the site. At a charge of 0, it has 2 S at 2.64 Å, 3 Se at 2.70 to 3.07 Å and 2 Cu at 3.15 Å, where Cu had 2 S at 2.32 Å and 2 Se at 2.42 Å, and lies 0.8 Å off the site.", "The 4f electrons of Er are held in the core, so any band edge, level or trapping that they would bring is left out. No run was made at a negative charge, since the search stops where PBEsol shows no level of the defect's own for more electrons, so such a state isn't ruled out.", "The charge +1 is stable by only 0.02 eV, which is within this method's error, so it may not be stable at all."]}, "run_times": {"this_property": ["Our DFT code, r²SCAN single point (16 atoms, 36 k-points): 16 s on 4 vCPUs (Intel Xeon Platinum 8488C).", "Our DFT code, HSE06 single point with band energies (16 atoms, 54 k-points, bands at 3 k-points): 4.8 min on 16 vCPUs (Intel Xeon).", "Our DFT code, r²SCAN single point with band energies (16 atoms, 64 k-points, bands at 4 k-points): 5 s on 16 vCPUs (AMD EPYC).", "Our DFT code, r²SCAN DFPT Γ-point phonons, permittivity and Born charges with their ground state (16 atoms, 96 k-points, 504-point k-mesh for the density and further k-points of its own for the field's response): 4.5 min on 16 vCPUs (AMD EPYC).", "pydefect, finite-size charge corrections, 10 runs: 2 to 5 s each on 4 vCPUs, summing to 24 s.", "Its runs, timed or not, include those on the perfect crystal, and the semilocal search for the defect's structures."]}}